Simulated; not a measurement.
{"formula": "CuMgP4O12", "space_group": "C2/c", "property": "Bader charges", "method": {"name": "r²SCAN+U (U = 3 eV on Cu), with Bader's analysis of the density", "program": "our DFT code", "known_error": "In our tests on over 100 crystals, our DFT code's and VASP's mean charges of an element differed by 0.01 e in the median, and by about 0.3 e at most, in perchlorates, where our DFT code's match a calculation with all the electrons."}, "notes": ["Sites are numbered by element in the order of the structure's list, and are given only where an element's atoms differ by 0.05 e or more.", "A Bader charge is not an oxidation state: in a salt it's usually smaller, and in an alloy it also counts how the atoms share the space.", "Our own script averages the atoms' charges, and gives any maximum of the density on a bond between two like atoms of a non-metal or metalloid to those atoms.", "The remaining notes are on the crystal's structure and ground state.", "In our tests on ten oxides and oxychlorides of divalent Cu, the gap in r²SCAN with a U missed measured ones by 0.4 eV on average, and was from 1.0 too narrow to 0.4 too wide.", "r²SCAN+U can choose the wrong magnetic order, or give one to a crystal that really has none."], "caution": "The crystal's structure or ground state is in some doubt; see the notes after the results.", "structure": {"cell": {"a": 11.629, "b": 8.337, "c": 9.897, "beta": 119.07}, "sites": [["Cu", "4c", 0.25, 0.25, 0], ["Mg", "4e", 0, 0.5478, 0.25], ["P", "8f", 0.01, 0.2379, 0.4783], ["P", "8f", 0.1962, 0.0102, 0.7064], ["O", "8f", 0.0362, 0.3775, 0.4074], ["O", "8f", 0.0523, 0.2632, 0.9201], ["O", "8f", 0.0749, 0.1097, 0.1531], ["O", "8f", 0.1452, 0.1442, 0.5745], ["O", "8f", 0.1943, 0.4254, 0.8022], ["O", "8f", 0.2217, 0.0781, 0.8563]], "relaxed_in": "r²SCAN+U (U = 3 eV on Cu)", "starting_structure": "a calculated one from the Materials Project"}, "values": {"mean_charges_e": {"Cu": 1.41, "Mg": 1.8, "P": 3.89, "O": -1.56}, "charges_of_unlike_sites_e": {"O1": -1.57, "O2": -1.54, "O3": -1.61, "O4": -1.6, "O5": -1.57, "O6": -1.5}, "mean_basin_volumes_Å3": {"Cu": 8.8, "Mg": 4.7, "P": 2.8, "O": 15.4}}, "ground_state": {"method": "r²SCAN+U", "program": "our DFT code", "energy_above_hull_meV_per_atom": 3, "magnetic_order": "ferromagnetic", "kind_of_order_is_decided_in_this_method": false}, "notes_on_the_results": {"notes": ["The remaining notes are on the crystal's structure and ground state.", "The magnetic order is undecided, since the lowest states are too close to rank with confidence."]}, "run_times": {"this_property": ["Our DFT code, r²SCAN+U single point with Bader charges (36 atoms, 128 k-points, spin-polarised): 1.7 min on 16 vCPUs (AMD EPYC)."]}}